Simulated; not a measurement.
{"formula": "BaAl2Ge2O8", "space_group": "C2/c", "property": "infrared spectrum", "method": {"name": "r²SCAN, from the harmonic vibrations at Γ and the Born charges", "program": "dft", "known_error": "In our tests of r²SCAN on 200 measured infrared and Raman lines of 41 crystals, half of the frequencies were within 1.6% and nine in ten within 7%, soft ones worst, but no intensity was compared with a measurement."}, "notes": ["By symmetry, the optical modes are 39Ag + 39Bg, seen in Raman spectra alone; and 38Au + 37Bu, seen in infrared spectra alone.", "Only a few kinds of bond are examined in naming a mode's motion, so it may also stretch others.", "The lines are at their harmonic, transverse frequencies. Stability away from Γ wasn't calculated. Intensities are areas, averaged over directions and for a mole of the formula as it's written. A relative one has the largest as 100, and is null where symmetry forbids the line. Brackets give the direction of the field that is absorbed. Only the main shares of the kinetic energy are given.", "The remaining notes are on the crystal's structure and ground state.", "A real form can lie above another if it is made at high pressure or temperature. DFT can also misrank two forms, as r²SCAN puts rutile above anatase, and hcp Co above bcc.", "The gap in r²SCAN is typically 20 to 30% too narrow, by our tests."], "values": {"infrared_active_lines": 75, "strongest_line_cm-1": 832, "its_intensity_km_per_mol": 1389, "total_intensity_km_per_mol": 7625, "highest_polar_longitudinal_frequency_cm-1": 1004, "lines": [{"frequency_cm-1": 46, "symmetry": "Bu (⊥ b)", "relative_intensity": 0, "raman_active": false, "kinetic_energy": "Ba 56%, O 22%, Ge 17%"}, {"frequency_cm-1": 48, "symmetry": "Ag", "relative_intensity": null, "raman_active": true, "kinetic_energy": "Ba 79%"}, {"frequency_cm-1": 60, "symmetry": "Bg", "relative_intensity": null, "raman_active": true, "kinetic_energy": "O 40%, Ba 30%, Ge 23%"}, {"frequency_cm-1": 63, "symmetry": "Bu (⊥ b)", "relative_intensity": 4, "raman_active": false, "kinetic_energy": "Ba 58%, O 23%"}, {"frequency_cm-1": 64, "symmetry": "Ag", "relative_intensity": null, "raman_active": true, "kinetic_energy": "Ba 90%"}, {"frequency_cm-1": 65, "symmetry": "Au (∥ b)", "relative_intensity": 0, "raman_active": false, "kinetic_energy": "O 40%, Ge 30%, Ba 22%"}, {"frequency_cm-1": 68, "symmetry": "Bg", "relative_intensity": null, "raman_active": true, "kinetic_energy": "Ba 94%"}, {"frequency_cm-1": 71, "symmetry": "Bg", "relative_intensity": null, "raman_active": true, "kinetic_energy": "Ba 67%, O 21%"}, {"frequency_cm-1": 73, "symmetry": "Au (∥ b)", "relative_intensity": 0, "raman_active": false, "kinetic_energy": "Ba 78%"}, {"frequency_cm-1": 77, "symmetry": "Au (∥ b)", "relative_intensity": 0, "raman_active": false, "kinetic_energy": "O 71%"}, {"frequency_cm-1": 85, "symmetry": "Bg", "relative_intensity": null, "raman_active": true, "kinetic_energy": "O 39%, Ge 32%, Ba 26%"}, {"frequency_cm-1": 86, "symmetry": "Ag", "relative_intensity": null, "raman_active": true, "kinetic_energy": "O 70%, Ge 21%"}, {"frequency_cm-1": 90, "symmetry": "Au (∥ b)", "relative_intensity": 0, "raman_active": false, "kinetic_energy": "Ba 73%, O 20%"}, {"frequency_cm-1": 92, "symmetry": "Bg", "relative_intensity": null, "raman_active": true, "kinetic_energy": "O 55%, Ba 19%, Ge 15%"}, {"frequency_cm-1": 96, "symmetry": "Au (∥ b)", "relative_intensity": 4, "raman_active": false, "kinetic_energy": "Ba 54%, O 27%"}, {"frequency_cm-1": 98, "symmetry": "Bu (⊥ b)", "relative_intensity": 0, "raman_active": false, "kinetic_energy": "Ge 35%, O 33%, Ba 22%"}, {"frequency_cm-1": 99, "symmetry": "Ag", "relative_intensity": null, "raman_active": true, "kinetic_energy": "O 52%, Ba 34%"}, {"frequency_cm-1": 104, "symmetry": "Ag", "relative_intensity": null, "raman_active": true, "kinetic_energy": "O 41%, Ba 33%, Ge 22%"}, {"frequency_cm-1": 106, "symmetry": "Ag", "relative_intensity": null, "raman_active": true, "kinetic_energy": "O 69%, Ge 18%"}, {"frequency_cm-1": 107, "symmetry": "Bg", "relative_intensity": null, "raman_active": true, "kinetic_energy": "O 54%, Ba 31%"}, {"frequency_cm-1": 109, "symmetry": "Au (∥ b)", "relative_intensity": 0, "raman_active": false, "kinetic_energy": "O 67%, Ge 15%"}, {"frequency_cm-1": 111, "symmetry": "Bu (⊥ b)", "relative_intensity": 0, "raman_active": false, "kinetic_energy": "Ge 35%, O 34%, Ba 24%"}, {"frequency_cm-1": 118, "symmetry": "Bu (⊥ b)", "relative_intensity": 5, "raman_active": false, "kinetic_energy": "Ba 55%, O 25%"}, {"frequency_cm-1": 118, "symmetry": "Ag", "relative_intensity": null, "raman_active": true, "kinetic_energy": "O 54%, Ba 27%, Ge 16%"}, {"frequency_cm-1": 120, "symmetry": "Ag", "relative_intensity": null, "raman_active": true, "kinetic_energy": "O 50%, Ge 34%"}, {"frequency_cm-1": 123, "symmetry": "Bg", "relative_intensity": null, "raman_active": true, "kinetic_energy": "O 72%, Ge 19%"}, {"frequency_cm-1": 124, "symmetry": "Bg", "relative_intensity": null, "raman_active": true, "kinetic_energy": "O 48%, Ge 39%"}, {"frequency_cm-1": 137, "symmetry": "Bu (⊥ b)", "relative_intensity": 1, "raman_active": false, "kinetic_energy": "O 53%, Ge 20%, Ba 18%"}, {"frequency_cm-1": 140, "symmetry": "Au (∥ b)", "relative_intensity": 0, "raman_active": false, "kinetic_energy": "O 56%, Ge 36%"}, {"frequency_cm-1": 143, "symmetry": "Ag", "relative_intensity": null, "raman_active": true, "kinetic_energy": "O 52%, Ge 31%"}, {"frequency_cm-1": 149, "symmetry": "Bg", "relative_intensity": null, "raman_active": true, "kinetic_energy": "O 51%, Ge 32%"}, {"frequency_cm-1": 149, "symmetry": "Bu (⊥ b)", "relative_intensity": 0, "raman_active": false, "kinetic_energy": "O 53%, Ge 38%"}, {"frequency_cm-1": 151, "symmetry": "Au (∥ b)", "relative_intensity": 0, "raman_active": false, "kinetic_energy": "O 81%"}, {"frequency_cm-1": 153, "symmetry": "Bg", "relative_intensity": null, "raman_active": true, "kinetic_energy": "O 49%, Ge 31%, Al 17%"}, {"frequency_cm-1": 153, "symmetry": "Ag", "relative_intensity": null, "raman_active": true, "kinetic_energy": "O 48%, Ge 36%"}, {"frequency_cm-1": 158, "symmetry": "Au (∥ b)", "relative_intensity": 0, "raman_active": false, "kinetic_energy": "O 54%, Ge 39%"}, {"frequency_cm-1": 166, "symmetry": "Au (∥ b)", "relative_intensity": 0, "raman_active": false, "kinetic_energy": "O 45%, Ge 33%"}, {"frequency_cm-1": 172, "symmetry": "Bg", "relative_intensity": null, "raman_active": true, "kinetic_energy": "Ge 42%, O 40%, Ba 15%"}, {"frequency_cm-1": 173, "symmetry": "Ag", "relative_intensity": null, "raman_active": true, "kinetic_energy": "Ge 50%, O 29%, Al 21%"}, {"frequency_cm-1": 176, "symmetry": "Au (∥ b)", "relative_intensity": 0, "raman_active": false, "kinetic_energy": "O 52%, Ge 31%, Al 15%"}, {"frequency_cm-1": 182, "symmetry": "Ag", "relative_intensity": null, "raman_active": true, "kinetic_energy": "Ge 37%, O 35%, Al 26%"}, {"frequency_cm-1": 183, "symmetry": "Bu (⊥ b)", "relative_intensity": 0, "raman_active": false, "kinetic_energy": "O 74%, Ge 24%"}, {"frequency_cm-1": 204, "symmetry": "Bu (⊥ b)", "relative_intensity": 0, "raman_active": false, "kinetic_energy": "O 88%"}, {"frequency_cm-1": 206, "symmetry": "Bg", "relative_intensity": null, "raman_active": true, "kinetic_energy": "O 43%, Ge 40%"}, {"frequency_cm-1": 209, "symmetry": "Bu (⊥ b)", "relative_intensity": 0, "raman_active": false, "kinetic_energy": "O 87%"}, {"frequency_cm-1": 211, "symmetry": "Ag", "relative_intensity": null, "raman_active": true, "kinetic_energy": "O 63%, Ge 25%"}, {"frequency_cm-1": 216, "symmetry": "Bg", "relative_intensity": null, "raman_active": true, "kinetic_energy": "O 63%, Al 20%, Ge 17%"}, {"frequency_cm-1": 216, "symmetry": "Ag", "relative_intensity": null, "raman_active": true, "kinetic_energy": "O 59%, Ge 32%"}, {"frequency_cm-1": 218, "symmetry": "Bu (⊥ b)", "relative_intensity": 0, "raman_active": false, "kinetic_energy": "O 77%, Ge 16%"}, {"frequency_cm-1": 224, "symmetry": "Au (∥ b)", "relative_intensity": 0, "raman_active": false, "kinetic_energy": "O 47%, Ge 43%"}, {"frequency_cm-1": 235, "symmetry": "Bu (⊥ b)", "relative_intensity": 0, "raman_active": false, "kinetic_energy": "O 80%"}, {"frequency_cm-1": 239, "symmetry": "Au (∥ b)", "relative_intensity": 6, "raman_active": false, "kinetic_energy": "O 78%"}, {"frequency_cm-1": 243, "symmetry": "Ag", "relative_intensity": null, "raman_active": true, "kinetic_energy": "O 77%"}, {"frequency_cm-1": 248, "symmetry": "Bg", "relative_intensity": null, "raman_active": true, "kinetic_energy": "O 77%, Ge 18%"}, {"frequency_cm-1": 257, "symmetry": "Bu (⊥ b)", "relative_intensity": 4, "raman_active": false, "kinetic_energy": "O 85%"}, {"frequency_cm-1": 260, "symmetry": "Bg", "relative_intensity": null, "raman_active": true, "kinetic_energy": "O 89%"}, {"frequency_cm-1": 262, "symmetry": "Ag", "relative_intensity": null, "raman_active": true, "kinetic_energy": "O 84%"}, {"frequency_cm-1": 263, "symmetry": "Au (∥ b)", "relative_intensity": 0, "raman_active": false, "kinetic_energy": "O 88%"}, {"frequency_cm-1": 268, "symmetry": "Bg", "relative_intensity": null, "raman_active": true, "kinetic_energy": "O 83%"}, {"frequency_cm-1": 272, "symmetry": "Bu (⊥ b)", "relative_intensity": 1, "raman_active": false, "kinetic_energy": "O 71%, Ge 23%"}, {"frequency_cm-1": 273, "symmetry": "Bg", "relative_intensity": null, "raman_active": true, "kinetic_energy": "O 77%"}, {"frequency_cm-1": 277, "symmetry": "Au (∥ b)", "relative_intensity": 14, "raman_active": false, "kinetic_energy": "O 65%, Ge 18%, Al 17%"}, {"frequency_cm-1": 282, "symmetry": "Bu (⊥ b)", "relative_intensity": 21, "raman_active": false, "kinetic_energy": "O 64%, Ge 24%"}, {"frequency_cm-1": 286, "symmetry": "Bg", "relative_intensity": null, "raman_active": true, "kinetic_energy": "O 80%, Ge 16%"}, {"frequency_cm-1": 287, "symmetry": "Au (∥ b)", "relative_intensity": 0, "raman_active": false, "kinetic_energy": "O 68%, Ge 26%"}, {"frequency_cm-1": 290, "symmetry": "Bu (⊥ b)", "relative_intensity": 7, "raman_active": false, "kinetic_energy": "O 91%"}, {"frequency_cm-1": 291, "symmetry": "Ag", "relative_intensity": null, "raman_active": true, "kinetic_energy": "O 72%, Ge 22%"}, {"frequency_cm-1": 303, "symmetry": "Au (∥ b)", "relative_intensity": 7, "raman_active": false, "kinetic_energy": "O 63%, Ge 20%, Al 17%"}, {"frequency_cm-1": 309, "symmetry": "Bu (⊥ b)", "relative_intensity": 5, "raman_active": false, "kinetic_energy": "O 57%, Al 23%, Ge 20%"}, {"frequency_cm-1": 313, "symmetry": "Ag", "relative_intensity": null, "raman_active": true, "kinetic_energy": "O 65%, Al 18%, Ge 17%"}, {"frequency_cm-1": 319, "symmetry": "Bg", "relative_intensity": null, "raman_active": true, "kinetic_energy": "O 73%, Al 20%"}, {"frequency_cm-1": 322, "symmetry": "Bu (⊥ b)", "relative_intensity": 0, "raman_active": false, "kinetic_energy": "O 70%, Ge 17%"}, {"frequency_cm-1": 323, "symmetry": "Au (∥ b)", "relative_intensity": 0, "raman_active": false, "kinetic_energy": "O 78%, Al 18%"}, {"frequency_cm-1": 328, "symmetry": "Ag", "relative_intensity": null, "raman_active": true, "kinetic_energy": "O 78%"}, {"frequency_cm-1": 332, "symmetry": "Bg", "relative_intensity": null, "raman_active": true, "kinetic_energy": "O 63%, Al 31%"}, {"frequency_cm-1": 336, "symmetry": "Bu (⊥ b)", "relative_intensity": 0, "raman_active": false, "kinetic_energy": "O 65%, Al 23%"}, {"frequency_cm-1": 337, "symmetry": "Au (∥ b)", "relative_intensity": 1, "raman_active": false, "kinetic_energy": "O 72%, Ge 17%"}, {"frequency_cm-1": 340, "symmetry": "Ag", "relative_intensity": null, "raman_active": true, "kinetic_energy": "O 69%, Al 17%"}, {"frequency_cm-1": 352, "symmetry": "Ag", "relative_intensity": null, "raman_active": true, "kinetic_energy": "O 70%, Ge 16%"}, {"frequency_cm-1": 356, "symmetry": "Bg", "relative_intensity": null, "raman_active": true, "kinetic_energy": "O 75%, Al 17%"}, {"frequency_cm-1": 358, "symmetry": "Au (∥ b)", "relative_intensity": 0, "raman_active": false, "kinetic_energy": "O 55%, Al 25%, Ge 19%"}, {"frequency_cm-1": 376, "symmetry": "Bg", "relative_intensity": null, "raman_active": true, "kinetic_energy": "O 64%, Ge 23%"}, {"frequency_cm-1": 381, "symmetry": "Bu (⊥ b)", "relative_intensity": 4, "raman_active": false, "kinetic_energy": "O 63%, Al 27%"}, {"frequency_cm-1": 386, "symmetry": "Bu (⊥ b)", "relative_intensity": 5, "raman_active": false, "kinetic_energy": "O 66%, Al 26%"}, {"frequency_cm-1": 393, "symmetry": "Au (∥ b)", "relative_intensity": 2, "raman_active": false, "kinetic_energy": "O 72%, Al 17%"}, {"frequency_cm-1": 394, "symmetry": "Ag", "relative_intensity": null, "raman_active": true, "kinetic_energy": "O 62%, Al 30%"}, {"frequency_cm-1": 402, "symmetry": "Ag", "relative_intensity": null, "raman_active": true, "kinetic_energy": "O 86%"}, {"frequency_cm-1": 407, "symmetry": "Au (∥ b)", "relative_intensity": 0, "raman_active": false, "kinetic_energy": "O 76%, Al 20%"}, {"frequency_cm-1": 419, "symmetry": "Bg", "relative_intensity": null, "raman_active": true, "kinetic_energy": "O 61%, Al 27%"}, {"frequency_cm-1": 437, "symmetry": "Au (∥ b)", "relative_intensity": 3, "raman_active": false, "kinetic_energy": "O 87%"}, {"frequency_cm-1": 449, "symmetry": "Bg", "relative_intensity": null, "raman_active": true, "kinetic_energy": "O 79%, Ge 19%"}, {"frequency_cm-1": 449, "symmetry": "Au (∥ b)", "relative_intensity": 9, "raman_active": false, "kinetic_energy": "O 66%, Al 21%"}, {"frequency_cm-1": 449, "symmetry": "Bu (⊥ b)", "relative_intensity": 4, "raman_active": false, "kinetic_energy": "O 73%, Ge 19%"}, {"frequency_cm-1": 456, "symmetry": "Bu (⊥ b)", "relative_intensity": 31, "raman_active": false, "kinetic_energy": "O 69%, Ge 27%"}, {"frequency_cm-1": 457, "symmetry": "Ag", "relative_intensity": null, "raman_active": true, "kinetic_energy": "O 84%"}, {"frequency_cm-1": 463, "symmetry": "Ag", "relative_intensity": null, "raman_active": true, "kinetic_energy": "O 93%"}, {"frequency_cm-1": 469, "symmetry": "Bg", "relative_intensity": null, "raman_active": true, "kinetic_energy": "O 81%"}, {"frequency_cm-1": 492, "symmetry": "Au (∥ b)", "relative_intensity": 1, "raman_active": false, "kinetic_energy": "Al 45%, O 44%"}, {"frequency_cm-1": 504, "symmetry": "Bu (⊥ b)", "relative_intensity": 1, "raman_active": false, "kinetic_energy": "Al 45%, O 32%, Ge 23%"}, {"frequency_cm-1": 511, "symmetry": "Bg", "relative_intensity": null, "raman_active": true, "kinetic_energy": "Al 43%, O 37%, Ge 19%"}, {"frequency_cm-1": 515, "symmetry": "Ag", "relative_intensity": null, "raman_active": true, "kinetic_energy": "O 45%, Al 43%"}, {"frequency_cm-1": 533, "symmetry": "Bg", "relative_intensity": null, "raman_active": true, "kinetic_energy": "Al 53%, O 44%"}, {"frequency_cm-1": 536, "symmetry": "Bu (⊥ b)", "relative_intensity": 17, "raman_active": false, "kinetic_energy": "Al 53%, O 42%"}, {"frequency_cm-1": 541, "symmetry": "Bu (⊥ b)", "relative_intensity": 17, "raman_active": false, "kinetic_energy": "Al 51%, O 42%"}, {"frequency_cm-1": 549, "symmetry": "Bg", "relative_intensity": null, "raman_active": true, "kinetic_energy": "Al 54%, O 35%"}, {"frequency_cm-1": 573, "symmetry": "Au (∥ b)", "relative_intensity": 0, "raman_active": false, "kinetic_energy": "O 43%, Al 38%, Ge 19%"}, {"frequency_cm-1": 578, "symmetry": "Ag", "relative_intensity": null, "raman_active": true, "kinetic_energy": "Al 49%, O 30%, Ge 21%"}, {"frequency_cm-1": 579, "symmetry": "Bu (⊥ b)", "relative_intensity": 6, "raman_active": false, "kinetic_energy": "O 43%, Al 38%, Ge 19%"}, {"frequency_cm-1": 582, "symmetry": "Au (∥ b)", "relative_intensity": 0, "raman_active": false, "kinetic_energy": "Al 51%, O 28%, Ge 21%"}, {"frequency_cm-1": 586, "symmetry": "Ag", "relative_intensity": null, "raman_active": true, "kinetic_energy": "Al 41%, O 37%, Ge 22%"}, {"frequency_cm-1": 587, "symmetry": "Bg", "relative_intensity": null, "raman_active": true, "kinetic_energy": "Al 40%, O 39%, Ge 21%"}, {"frequency_cm-1": 590, "symmetry": "Au (∥ b)", "relative_intensity": 1, "raman_active": false, "kinetic_energy": "O 45%, Al 41%"}, {"frequency_cm-1": 599, "symmetry": "Ag", "relative_intensity": null, "raman_active": true, "kinetic_energy": "Al 42%, O 35%, Ge 22%"}, {"frequency_cm-1": 621, "symmetry": "Bu (⊥ b)", "relative_intensity": 1, "raman_active": false, "kinetic_energy": "Al 45%, O 38%, Ge 17%"}, {"frequency_cm-1": 622, "symmetry": "Au (∥ b)", "relative_intensity": 12, "raman_active": false, "kinetic_energy": "Al 44%, O 43%"}, {"frequency_cm-1": 625, "symmetry": "Ag", "relative_intensity": null, "raman_active": true, "kinetic_energy": "Al 47%, O 39%"}, {"frequency_cm-1": 626, "symmetry": "Bg", "relative_intensity": null, "raman_active": true, "kinetic_energy": "Al 43%, O 42%"}, {"frequency_cm-1": 637, "symmetry": "Bu (⊥ b)", "relative_intensity": 16, "raman_active": false, "kinetic_energy": "O 45%, Al 39%, Ge 16%"}, {"frequency_cm-1": 647, "symmetry": "Au (∥ b)", "relative_intensity": 0, "raman_active": false, "kinetic_energy": "O 49%, Al 36%"}, {"frequency_cm-1": 647, "symmetry": "Ag", "relative_intensity": null, "raman_active": true, "kinetic_energy": "O 41%, Al 40%, Ge 18%"}, {"frequency_cm-1": 668, "symmetry": "Bg", "relative_intensity": null, "raman_active": true, "kinetic_energy": "O 48%, Al 36%, Ge 17%"}, {"frequency_cm-1": 829, "symmetry": "Ag", "relative_intensity": null, "raman_active": true, "kinetic_energy": "O 83%", "motion": "stretches Ge–O and Al–O"}, {"frequency_cm-1": 832, "symmetry": "Au (∥ b)", "relative_intensity": 100, "raman_active": false, "kinetic_energy": "O 82%", "motion": "stretches Ge–O and Al–O"}, {"frequency_cm-1": 832, "symmetry": "Bg", "relative_intensity": null, "raman_active": true, "kinetic_energy": "O 84%", "motion": "stretches Ge–O and Al–O"}, {"frequency_cm-1": 833, "symmetry": "Bu (⊥ b)", "relative_intensity": 73, "raman_active": false, "kinetic_energy": "O 84%", "motion": "stretches Ge–O and Al–O"}, {"frequency_cm-1": 835, "symmetry": "Bg", "relative_intensity": null, "raman_active": true, "kinetic_energy": "O 81%", "motion": "stretches Ge–O and Al–O"}, {"frequency_cm-1": 838, "symmetry": "Bu (⊥ b)", "relative_intensity": 32, "raman_active": false, "kinetic_energy": "O 82%", "motion": "stretches Al–O and Ge–O"}, {"frequency_cm-1": 847, "symmetry": "Au (∥ b)", "relative_intensity": 8, "raman_active": false, "kinetic_energy": "O 83%", "motion": "stretches Al–O and Ge–O"}, {"frequency_cm-1": 858, "symmetry": "Ag", "relative_intensity": null, "raman_active": true, "kinetic_energy": "O 82%", "motion": "stretches Ge–O and Al–O"}, {"frequency_cm-1": 873, "symmetry": "Ag", "relative_intensity": null, "raman_active": true, "kinetic_energy": "O 82%", "motion": "stretches Ge–O and Al–O"}, {"frequency_cm-1": 875, "symmetry": "Bg", "relative_intensity": null, "raman_active": true, "kinetic_energy": "O 82%", "motion": "stretches Al–O and Ge–O"}, {"frequency_cm-1": 879, "symmetry": "Bu (⊥ b)", "relative_intensity": 42, "raman_active": false, "kinetic_energy": "O 82%", "motion": "stretches Ge–O and Al–O"}, {"frequency_cm-1": 887, "symmetry": "Au (∥ b)", "relative_intensity": 0, "raman_active": false, "kinetic_energy": "O 83%", "motion": "stretches Al–O and Ge–O"}, {"frequency_cm-1": 888, "symmetry": "Bg", "relative_intensity": null, "raman_active": true, "kinetic_energy": "O 83%", "motion": "stretches Al–O and Ge–O"}, {"frequency_cm-1": 890, "symmetry": "Ag", "relative_intensity": null, "raman_active": true, "kinetic_energy": "O 83%", "motion": "stretches Al–O and Ge–O"}, {"frequency_cm-1": 892, "symmetry": "Bu (⊥ b)", "relative_intensity": 5, "raman_active": false, "kinetic_energy": "O 82%", "motion": "stretches Al–O and Ge–O"}, {"frequency_cm-1": 895, "symmetry": "Ag", "relative_intensity": null, "raman_active": true, "kinetic_energy": "O 84%", "motion": "stretches Ge–O and Al–O"}, {"frequency_cm-1": 896, "symmetry": "Au (∥ b)", "relative_intensity": 0, "raman_active": false, "kinetic_energy": "O 83%", "motion": "stretches Al–O and Ge–O"}, {"frequency_cm-1": 921, "symmetry": "Au (∥ b)", "relative_intensity": 0, "raman_active": false, "kinetic_energy": "O 87%", "motion": "stretches Ge–O and Al–O"}, {"frequency_cm-1": 924, "symmetry": "Ag", "relative_intensity": null, "raman_active": true, "kinetic_energy": "O 88%", "motion": "stretches Ge–O and Al–O"}, {"frequency_cm-1": 927, "symmetry": "Bu (⊥ b)", "relative_intensity": 34, "raman_active": false, "kinetic_energy": "O 90%", "motion": "stretches Ge–O"}, {"frequency_cm-1": 928, "symmetry": "Au (∥ b)", "relative_intensity": 3, "raman_active": false, "kinetic_energy": "O 88%", "motion": "stretches Ge–O and Al–O"}, {"frequency_cm-1": 931, "symmetry": "Bg", "relative_intensity": null, "raman_active": true, "kinetic_energy": "O 93%", "motion": "stretches Ge–O"}, {"frequency_cm-1": 935, "symmetry": "Bu (⊥ b)", "relative_intensity": 4, "raman_active": false, "kinetic_energy": "O 89%", "motion": "stretches Ge–O and Al–O"}, {"frequency_cm-1": 937, "symmetry": "Ag", "relative_intensity": null, "raman_active": true, "kinetic_energy": "O 98%", "motion": "stretches Ge–O and Al–O"}, {"frequency_cm-1": 937, "symmetry": "Bg", "relative_intensity": null, "raman_active": true, "kinetic_energy": "O 89%", "motion": "stretches Ge–O"}, {"frequency_cm-1": 957, "symmetry": "Ag", "relative_intensity": null, "raman_active": true, "kinetic_energy": "O 88%", "motion": "stretches Al–O and Ge–O"}, {"frequency_cm-1": 959, "symmetry": "Bu (⊥ b)", "relative_intensity": 19, "raman_active": false, "kinetic_energy": "O 86%", "motion": "stretches Al–O and Ge–O"}, {"frequency_cm-1": 965, "symmetry": "Au (∥ b)", "relative_intensity": 2, "raman_active": false, "kinetic_energy": "O 87%", "motion": "stretches Al–O and Ge–O"}, {"frequency_cm-1": 975, "symmetry": "Bg", "relative_intensity": null, "raman_active": true, "kinetic_energy": "O 82%, Al 16%", "motion": "stretches Al–O and Ge–O"}, {"frequency_cm-1": 975, "symmetry": "Bu (⊥ b)", "relative_intensity": 7, "raman_active": false, "kinetic_energy": "O 85%", "motion": "stretches Al–O and Ge–O"}, {"frequency_cm-1": 980, "symmetry": "Bg", "relative_intensity": null, "raman_active": true, "kinetic_energy": "O 84%", "motion": "stretches Al–O and Ge–O"}, {"frequency_cm-1": 980, "symmetry": "Au (∥ b)", "relative_intensity": 1, "raman_active": false, "kinetic_energy": "O 85%", "motion": "stretches Al–O and Ge–O"}]}, "structure": {"cell": {"a": 13.64, "b": 13.405, "c": 8.829, "beta": 100.95}, "sites": [["Ba", "8f", 0.1843, 0.2497, 0.2112], ["Al", "8f", 0.0769, 0.1308, 0.5255], ["Al", "8f", 0.1367, 0.4305, 0.8914], ["Ge", "8f", 0.0769, 0.3677, 0.5228], ["Ge", "8f", 0.1389, 0.0693, 0.8946], ["O", "8f", 0.0518, 0.3742, 0.9916], ["O", "8f", 0.0524, 0.1238, 0.9919], ["O", "8f", 0.1053, 0.2489, 0.4606], ["O", "8f", 0.1226, 0.4408, 0.3889], ["O", "8f", 0.1267, 0.059, 0.3921], ["O", "8f", 0.142, 0.1192, 0.7142], ["O", "8f", 0.1425, 0.3809, 0.7107], ["O", "8f", 0.249, 0.3826, 0.9987]], "relaxed_in": "r²SCAN", "starting_structure": "a measured one from the Crystallography Open Database"}, "ground_state": {"method": "r²SCAN", "program": "dft", "energy_above_hull_meV_per_atom": 8, "magnetic_order": "none"}, "notes_on_the_results": {"notes": ["The Born charges, as means over directions and each element's atoms, are 2.67 for Ba, 2.69 for Al, 3.09 for Ge and −1.78 for O. A line's dipole needn't follow from the mean Born charges, since their principal values run from −2.69 to −1.10 for O.", "The remaining notes are on the crystal's structure and ground state.", "The crystal lies 8 meV per atom above another structure of this formula, one built by analogy with a form of BaAl₂Si₂O₈, in space group P2_1/c."]}, "run_times": {"this_property": ["r²SCAN DFPT Γ-point phonons, permittivity and Born charges with their ground state (52 atoms, 12 k-points, further k-points of its own for the field's response): 3.9 min on 16 vCPUs (AMD EPYC)."]}}